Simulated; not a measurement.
{"subject": "Segregation of P in place of Mo to the coincidence interface of tetragonal MoSi2(110) with O-terminated α-quartz SiO2(0001)", "series": ["Guests in place of Mo at the coincidence interface of tetragonal MoSi2(110) with O-terminated α-quartz SiO2(0001), in which the guest changes", "P in place of Mo at the interfaces of MoSi2 (C11b), in which the other material or the faces that meet changes"], "method": "Plane-wave PAW r²SCAN, at a cutoff of 540 eV, with no spin–orbit coupling, zero-point energy or entropy. The periodic cell has 260 sites and one guest for every 1.59 nm² of the interface, 13.6 Å from its images. Its size is fixed, and its second interface, whose atoms are held, is 11.6 Å away across the MoSi2. The learned potential PET-MAD proposed forms at the interface from 65 starts. r²SCAN relaxed 4 of those forms, mostly the likeliest to be lowest. The perfect crystal, in a cell of 81 sites, was searched likewise. Throughout, the perfect crystal included, the guest replaces one Mo atom. It may prefer another sort of site, which isn't compared here. A guest beside a vacancy wasn't tried, and a large one may lie lower there. Nor was it tried on the sites of the SiO2 or inside that, where it may lie lower. Relaxations ran to 0.015 eV/Å, looser than the program's default, on 2 k-points with a Gaussian smearing of 0.25 eV. Each energy is a single point on 16 k-points, at a smearing of 0.15 eV, with a search for lower electronic states, extrapolated to no smearing. In those the program solves a few k-points and interpolates to the rest, which isn't its default, and the search's trials take a coarser mesh. The other cells' meshes are about as dense. The other methods are such single points on r²SCAN's lowest structures, scaled to their own volume of MoSi2: PBEsol (510 eV, lengths × 0.9978) and RPBE (510 eV, lengths × 1.0101). Neighbours are an element's atoms up to 1.25 times as far as its nearest. A segregation energy is a form's energy less that of the guest's lowest form in the perfect crystal, so a negative one means that the interface binds it. The perfect crystal's lowest form was also relaxed in r²SCAN in a cell of 432 sites. That changes its lowest energy by -0.09 eV in r²SCAN, -0.07 eV in PBEsol and -0.07 eV in RPBE, and the segregation energies count from there. Whether the guest would dissolve or precipitate isn't tested.", "known_errors": "In our tests on 6 cases at interfaces, twice the area moved the lowest segregation energy by 0.04 eV on average (8% of the mean size, and at most 0.11 eV), and the change in the work of separation by 0.07 eV on average (8% of the mean size, and at most 0.18 eV). Harder searches on other potentials found a form over 0.05 eV lower, in the bulk or at the interface, in none of 20 random cases, and on the faces in 4 of 20. None of those tests had a compound wire or SiO2. In MoSi2 and WSi2 a defect's energy can converge slowly with the cell's size. So a weak binding's sign may differ at a lower coverage. ", "lab_check": "Too few measurements could be compared to pass or fail our segregation energies at interfaces. Against the only one, a loosely measured enthalpy at Al's interface with Al₂O₃, r²SCAN bound the guest too weakly, by 57% of the measured size.", "clean_interface": {"method": "r²SCAN", "surface_cells_of_wire_and_partner": [9, 7], "angle_between_their_shortest_lattice_vectors_deg": 19.0, "wire_strain_percent": 0, "partner_principal_strains_percent": [4.4, 4.0], "wire_thickness_A": 11.6, "partner_thickness_A": 11.3, "wire_atoms_in_a_full_layer": 27, "wire_atoms_added_at_the_interface": 6, "wires_outer_layers": [{"atoms": 6, "spacing_from_the_partners_first_layer_A": 0.84}, {"atoms": 27, "spacing_from_the_partners_first_layer_A": 2.99}], "pairs_across_the_interface": {"Mo-O": {"shortest_A": 1.95, "within_2.64_A": {"pairs_per_nm2": 2.5, "mean_A": 2.26}}, "Mo-Si": {"shortest_A": 3.43}, "Si-O": {"shortest_A": 1.62, "within_2.12_A": {"pairs_per_nm2": 7.5, "mean_A": 1.64}}, "Si-Si": {"shortest_A": 2.95}}, "work_of_separation_J_m2": 5.44, "parted_face": "The faces keep the interface's own arrangement or number of atoms, so they aren't both perfect.", "work_of_adhesion_against_a_perfect_face_J_m2": 4.83, "work_of_parting_one_layer_within_the_wire_J_m2": 3.98, "bonds_that_the_partners_bare_face_formed_A": {"O-O": [1.45, 1.6, 1.61, 1.61, 1.61, 1.62]}, "partner": "Every layer of it has distorted, by 0.36 to 0.96 Å.", "found_by": "learned potentials' searches over translations and the number of the wire's formula units, with the lowest forms relaxed in r²SCAN. The orientation and termination were chosen, and the interface was kept sharp.", "antisites": "The clean interface already has Mo on a site of the crystal's Si (1.3 Å from the plane). Sites here are named by their atoms in the clean cell. So a guest or vacancy in such an atom's place is really on the other sublattice, and its binding includes that antisite's removal, while the other element in its place restores the crystal's order."}, "in_the_perfect_crystal": [{"form": "in place of Mo", "r²SCAN": {"site_without_the_guest": {"neighbours": "10 Si at a mean 2.60 Å and 4 Mo at a mean 3.20 Å", "Voronoi_volume_A3": 13.3}, "guest_off_that_site_A": 0.73, "guest_to_neighbours_A": {"Si": [2.26, 2.26, 2.3, 2.69, 2.69], "Mo": [2.69, 3.33, 3.33]}, "guest_Voronoi_volume_A3": 13.8, "largest_move_of_the_host_A": 0.18, "guest_Bader_charge_e": -1.48}}], "at_the_interface": [{"form": "in place of Mo, 1.3 Å from the plane", "such_places_per_nm2": 0.63, "r²SCAN": {"site_without_the_guest": {"neighbours": "1 O at a mean 2.39 Å, 5 Si at a mean 2.72 Å and 4 Mo at a mean 2.75 Å", "Voronoi_volume_A3": 16.1}, "guest_off_that_site_A": 0.5, "guest_to_neighbours_A": {"Si": [2.46, 2.68, 2.73, 2.83], "Mo": [2.53, 2.53, 2.55, 2.69], "O": [3.15]}, "guest_Voronoi_volume_A3": 16.3, "largest_move_of_the_host_A": 0.32, "guest_Bader_charge_e": -0.71, "segregation_energy_eV": -6.69}}, {"form": "in place of Mo, 0.5 Å from the plane", "such_places_per_nm2": 0.63, "r²SCAN": {"site_without_the_guest": {"neighbours": "1 O at a mean 1.95 Å", "Voronoi_volume_A3": 16.2}, "guest_off_that_site_A": 0.91, "guest_to_neighbours_A": {"O": [1.65], "Si": [2.24]}, "guest_Voronoi_volume_A3": 17.6, "largest_move_of_the_host_A": 0.53, "guest_Bader_charge_e": 0.03, "segregation_energy_eV": -5.77}}, {"form": "in place of Mo, 1.9 Å from the plane (the roomiest site)", "such_places_per_nm2": 0.63, "r²SCAN": {"site_without_the_guest": {"neighbours": "6 Si at a mean 2.55 Å and 4 Mo at a mean 2.94 Å", "Voronoi_volume_A3": 17.2}, "guest_off_that_site_A": 0.62, "guest_to_neighbours_A": {"Mo": [2.4, 2.41, 2.67], "Si": [2.4, 2.44, 2.67, 2.68]}, "guest_Voronoi_volume_A3": 16.6, "largest_move_of_the_host_A": 0.94, "guest_Bader_charge_e": -0.95, "segregation_energy_eV": -4.97}}], "lowest_form": {"segregation_energy_eV": {"r²SCAN": -6.69, "PBEsol": -6.32, "RPBE": -6.05}, "agreement": "The methods agree on the sign. In r²SCAN, PBEsol and RPBE the interface binds the guest. They span 0.64 eV, or 10% of the largest."}, "cohesion": {"method": "The cell is parted between its two materials by 13 Å of vacuum, with a dipole correction, and relaxed. The change in the work of separation is the guest's energy on the faces less that in its lowest form at the interface (Rice and Wang's measure), so a positive one strengthens it and a negative one embrittles it. This is ideal brittle parting, with no plasticity, and it matters only as far as the guest gathers there. r²SCAN relaxed 3 of the potential's forms on the faces. The two materials stay joined at the cell's second interface.", "lab_check": "This sort missed its lab check, of the sign of a guest's effect on adhesion. With the guest in the lowest form that counted on either face, r²SCAN (in some cases r²SCAN+rVV10) had the right sign in 12 of 13 cases where it lowers a measured adhesion, and in 6 of 11 where it raises one (3 of 11 before we found values on oxides' faces unsound, and stopped counting them). With the guest kept on the wire's face those were 9 of 13 and 9 of 11. Most of the measurements are loose, and a bare face can be far more reactive than a real one.", "doubts": ["The bare oxygen-rich face is far more reactive than a real one, and the lowest way of pairing its oxygens wasn't searched for.", "Some of these results are doubtful; see the notes after them."], "with_the_guest_on_the_face_of_the_wire": {"form": "in place of Mo, 1.9 Å beneath the outermost plane of the face of MoSi2, though open to the vacuum", "r²SCAN": {"site_without_the_guest": {"neighbours": "4 Si at a mean 2.66 Å and 4 Mo at a mean 2.75 Å"}, "guest_off_that_site_A": 0.48, "guest_to_neighbours_A": {"Si": [2.49, 2.57, 2.61, 2.67], "Mo": [2.53, 2.53, 2.54, 2.77]}, "largest_move_of_the_host_A": 0.28, "guest_Bader_charge_e": -0.78, "change_in_work_function_eV": 0.04, "segregation_energy_eV": -7.57}, "change_in_work_of_separation_eV_per_guest": {"r²SCAN": -0.88, "PBEsol": -0.82, "RPBE": -0.71}, "at_this_coverage": {"r²SCAN": {"J_m2": -0.09, "percent_of_the_clean_work": -1.6}}, "agreement": "The methods agree on the sign. In r²SCAN, PBEsol and RPBE it lowers the work of this parting, which may not be the easiest. They span 0.17 eV, or 19% of the largest."}, "with_the_guest_on_the_face_of_the_other_material": "No value is given. That parting may be the easier one.", "notes_on_the_results": {"doubts": ["The host's moves on the faces count from a stored cell, which moves by up to 0.2 Å with no guest.", "In r²SCAN, PBEsol and RPBE, on the faces, the cell without the guest is magnetic, and the guest can change its moments.", "The clean MoSi2 parts more easily within itself, so this isn't where the joint would break, and its own atoms may also gain by staying on the other face.", "So its faces are metastable, and the value of a guest that disturbs them is unsure by up to about 2.0 eV."]}}, "structure": {"about": "The lowest form at the interface, relaxed in r²SCAN, in Å, from the guest outwards. The interface is normal to z.", "cell": [[13.552, 0.0, 0.0], [6.744, 11.755, 0.0], [-0.234, 0.089, 22.927]], "atoms": "P 0.00 0.00 0.00; Si 2.14 1.21 -0.05; Mo 0.99 0.55 -2.27; Mo -0.10 2.53 -0.09; Mo 2.14 -1.38 -0.05; Si -1.27 -0.70 -2.25; Mo -2.37 -1.28 -0.04; Si -0.17 -2.72 0.02; Si -2.50 1.33 0.02; Si -2.19 -0.40 2.20; O -0.78 -0.29 3.04; Si -1.27 1.91 -2.23; Si 1.00 -2.05 -2.26; Si 2.29 -2.35 2.17; Si 0.95 3.20 -2.26; Si 3.25 -0.74 -2.26; O 0.94 -2.40 3.11; Si 0.19 -1.22 3.95; Mo -1.27 -3.32 -2.26; Mo -3.53 0.61 -2.25; Si 2.05 3.87 -0.06; Si 3.24 1.89 -2.28; Si 4.44 -0.11 -0.01; O -3.22 0.50 3.10; Si -2.28 3.88 0.03; Si -0.13 -0.07 -4.51; Si -2.34 -3.88 0.04; Si 2.17 -4.02 0.01; O 2.29 2.62 2.96; Si -3.52 -2.00 -2.25; Si -4.67 -0.01 0.02; Si 3.65 2.21 2.16; O 1.38 -0.32 4.58; Mo 4.32 2.53 -0.10; Si 2.12 1.22 -4.52; Mo -0.14 2.54 -4.49; Mo 2.12 -1.38 -4.51; Mo 3.26 -3.35 -2.24; Si 4.42 -2.70 -0.04; Mo -0.12 5.09 1.04; Mo -1.28 4.52 -2.25; Si 0.99 -4.65 -2.25; Si -0.15 -2.69 -4.53; Mo -2.40 -1.38 -4.49; Si -2.42 1.23 -4.53; Si -3.53 3.22 -2.26; Mo -0.15 -5.30 -0.12; Si -4.63 -2.65 -0.02; O 0.39 4.56 2.84; Si 1.28 3.61 3.80; Mo -4.74 2.59 -0.04; O 4.33 1.06 3.07; O -0.77 -1.91 5.05; O 0.29 2.72 4.72; O 3.38 -3.22 3.02; Si -3.64 1.62 4.18; O -2.33 2.24 4.87; Mo 5.50 0.58 -2.29; Mo 3.22 4.51 -2.28; Si -3.53 -4.64 -2.21; Si 2.59 -0.46 5.66; Si -5.78 -0.72 -2.26; Si 0.96 5.81 -2.21; Si 4.39 -0.07 -4.54; Si 5.52 -2.04 -2.29; Si 2.12 3.87 -4.53; Si -0.99 2.58 5.70; O -4.48 2.85 3.52; Si 2.15 -3.98 -4.54; Si -2.39 3.87 -4.53; O -5.24 -2.16 3.03; O -3.47 -2.19 4.97; Si -2.40 -3.98 -4.51; Si -3.23 -5.20 2.13; O -3.56 -4.23 3.40; Si -4.65 -0.05 -4.54; O 4.08 -0.55 5.04; Si 5.17 0.16 4.10; Si -2.14 -2.09 5.89; Si 6.56 1.23 0.01; Si 4.38 5.07 -0.09; Si 5.49 3.19 -2.32; Mo 4.35 2.56 -4.53; Mo 1.00 0.58 -6.72; Si -4.49 -3.11 4.11; Si -0.16 5.16 -4.51; Si 4.37 -2.70 -4.56; Si -1.32 -0.73 -6.72; O -0.73 1.35 6.73; O 2.29 4.47 4.75; Mo -0.13 -5.29 -4.51; Mo -4.67 2.55 -4.50; Mo -4.54 -5.33 0.05; Mo -6.88 -1.39 -0.07; O 6.05 -1.02 3.44; Mo -5.77 -3.34 -2.26; Si -4.67 -2.68 -4.55; O -4.66 0.93 5.22; Si -6.54 -1.56 2.25; O 2.36 -1.82 6.47; Si 1.01 -2.03 -6.76; O 2.55 0.83 6.61; O 0.25 -5.78 4.33; Si -1.30 1.89 -6.85; O -2.31 -0.80 6.85; Si 0.96 3.08 -6.67; O 2.92 -5.49 4.29; Si 3.22 -0.74 -6.81; O 1.39 -4.26 6.09; Mo -1.26 -3.32 -6.73; Mo -3.52 0.58 -6.73; Si 6.57 3.87 -0.10; O -1.24 3.96 6.49; O -1.96 -3.46 6.71; Si 3.25 1.89 -6.85; Si 1.60 -5.61 5.23; Si -1.51 0.32 7.71; Si -3.50 -2.00 -6.82; Si -6.80 -4.07 0.02; O 4.95 4.20 4.58; O 6.22 1.16 4.81; Si 3.69 4.42 5.58; Si 1.96 -3.20 7.17; O 4.97 5.85 2.59; Si 6.64 1.24 -4.52; Si 4.34 5.16 -4.55; Mo -1.27 4.48 -6.75; Mo 3.26 -3.32 -6.80; Si -3.57 3.16 -6.73; O 3.73 3.21 6.64; Si 7.76 1.90 -2.24; Si 1.01 -4.67 -6.81; Si 5.50 5.83 -2.28; O 6.85 3.91 2.77; Mo -6.91 -1.38 -4.52; Mo -4.64 -5.30 -4.54; Si 3.18 1.98 7.54; O -5.63 -3.85 4.97; Si 5.95 5.00 3.58; Si -6.12 1.09 5.89; O -0.39 -0.44 8.61; Mo 5.49 0.60 -6.72; O 0.81 -2.86 8.24; Si -0.17 -0.07 -8.78; Mo 3.25 4.49 -6.85; Si 6.64 3.86 -4.55; Si -5.79 -0.69 -6.82; Si -3.54 -4.62 -6.84; Si 5.52 -2.02 -6.80; O -2.60 1.18 8.55; O 1.96 2.49 8.45; Si 8.19 3.16 2.19; Si -0.81 5.18 7.45; Si -6.90 -3.98 -4.52; Si -2.62 -4.76 7.39; Mo 7.76 4.51 -2.28; Si 5.48 3.17 -6.80; O -6.37 -0.23 6.77; O 3.32 -3.81 7.80; Si -0.10 -2.77 -8.88; Mo 2.07 -1.35 -9.00; Mo -0.17 2.43 -9.02; O 3.85 5.85 6.29; Mo -2.33 -1.33 -9.06; Si 0.26 -1.76 9.31; Mo -5.78 -3.31 -6.77; Si -8.03 -4.66 -2.19; Si 2.05 1.25 -9.28; O 4.41 1.38 8.43; O 0.37 4.65 8.44; Si 1.45 4.23 -8.63; O -4.19 3.36 8.16; Si -2.50 1.27 -9.40; Si -7.11 -4.03 5.62; Si 4.48 -0.01 -8.87; Si -2.56 3.87 -8.82; O -4.05 -4.33 8.02; Si 1.14 3.55 9.34; O 5.42 -1.10 8.44; O -1.58 -5.31 8.47; Si -3.51 2.35 9.23; O -5.61 -2.15 8.26; Si 8.81 5.17 0.00; O -7.45 -2.69 6.46; O -2.11 5.70 8.26; O 7.37 2.46 6.72; Si -6.90 -1.57 7.49; Si 2.08 -4.09 -9.24; O -8.26 -4.26 4.51; Mo -0.13 -5.31 -8.92; O 1.57 -1.33 10.18; Mo 4.39 2.48 -9.10; Si -4.63 -2.67 -8.95; Mo -4.70 2.52 -8.96; Si 5.50 5.84 -6.77; O 0.05 2.67 10.17; Si 7.77 1.87 -6.83; O -0.86 -2.48 10.20; Si -2.34 -3.94 -9.48; Si -4.65 -0.17 -9.46; Mo -9.12 -5.28 0.07; Si 4.39 -2.67 -9.22; O -3.46 -2.45 9.73; O -8.87 -5.40 2.20; Si 5.05 0.19 9.34; Si -4.68 -3.23 9.02; Si -5.80 -5.84 -6.81; O 2.13 0.13 -10.69; O -6.99 -5.33 6.58; O -2.53 3.22 10.20; O -1.38 1.56 -10.81; Si -9.47 -4.64 3.48; O 3.95 -0.23 10.45; Mo 7.74 4.50 -6.73; Si 8.89 5.16 -4.51; O -4.71 1.69 10.06; O -2.24 -1.31 -11.06; O -0.54 3.87 -10.66; O 2.21 4.30 10.28; Mo -6.95 -1.30 -8.92; O 3.41 -2.10 -10.65; Si 4.38 5.32 -9.07; Si -2.33 -2.49 10.89; Mo -4.69 -5.23 -9.03; Si 6.62 1.32 -9.26; Mo -9.15 -5.29 -4.52; Si 8.01 3.79 7.38; Si -1.25 2.88 11.11; Si -8.04 -4.65 -6.88; Si 2.68 -0.84 11.22; O 8.43 4.87 6.24; Si -0.35 5.53 -10.17; O 2.93 -5.10 9.99; O 6.85 4.38 8.35; O 0.31 -5.64 10.26; Si 6.65 3.89 -8.89; Si 10.03 5.82 -2.22; O 1.67 -4.17 -10.92; O 6.42 0.67 10.04; O -2.26 -3.94 -11.17; O 4.04 2.75 -11.03; O 4.89 4.54 10.20; O -5.63 -4.01 10.04; O -5.00 -0.33 -11.14; Si -6.92 -3.83 -9.36; Si 5.99 5.35 9.32; Si 1.71 -5.35 11.01; O 3.62 5.27 -10.61; Si 3.59 4.24 11.13; Si -5.85 1.01 10.97; O -8.28 -3.85 9.56; O 7.40 1.94 -10.78; O -7.03 -3.23 -11.00; Si 10.02 5.81 -6.83; Si -7.12 -4.13 10.65; Si 8.84 5.08 -9.29; Si -9.50 -4.71 8.91; Mo -9.18 -5.30 -9.00; O -7.30 -5.65 11.16; O 9.11 5.07 -10.98"}, "run_times": ["relaxations with the learned potential PET-MAD, which propose the guest's sites, 3 runs (81 to 260 atoms): 71 to 1,372 s each on 16 vCPUs (AMD EPYC, Intel Xeon).", "r²SCAN relaxation, 4 runs (81 atoms): 45 to 218 s each on 8 vCPUs (AMD EPYC, Intel Xeon).", "r²SCAN single point, with a search for lower electronic states, in the DFT code, 4 runs (81 atoms): 231 to 354 s each on 8 vCPUs (AMD EPYC).", "PBEsol stresses of the perfect crystal, for its lattice, in the DFT code (3 atoms): 20 s on 16 vCPUs (AMD EPYC).", "PBEsol single point, with a search for lower electronic states, in the DFT code, 4 runs (81 atoms): 78 to 263 s each on 8 vCPUs (AMD EPYC, Intel Xeon).", "RPBE stresses of the perfect crystal, for its lattice, in the DFT code (3 atoms): 19 s on 16 vCPUs (AMD EPYC).", "RPBE single point, with a search for lower electronic states, in the DFT code, 4 runs (81 atoms): 99 to 594 s each on 8 vCPUs (AMD EPYC, Intel Xeon).", "r²SCAN relaxation, 8 runs (260 atoms): 337 to 1,741 s each on 16 vCPUs (AMD EPYC, Intel Xeon).", "r²SCAN single point, with a search for lower electronic states, in the DFT code, 4 runs (260 atoms): 1,187 to 3,473 s each on 32 vCPUs (AMD EPYC, Intel Xeon).", "PBEsol single point, with a search for lower electronic states, in the DFT code, 6 runs (260 to 432 atoms): 20 to 90 s each on one H100.", "PBEsol single point, with a search for lower electronic states, in the DFT code (260 atoms): 448 s on 32 vCPUs (AMD EPYC).", "RPBE single point, with a search for lower electronic states, in the DFT code, 6 runs (260 to 432 atoms): 19 to 94 s each on one H100.", "RPBE single point, with a search for lower electronic states, in the DFT code (260 atoms): 518 s on 32 vCPUs (Intel Xeon).", "r²SCAN relaxation, in which at least one calculation stopped for want of memory: 2,984 s on 16 vCPUs (Intel Xeon).", "r²SCAN relaxation, 7 runs (260 to 432 atoms): 14 to 87 s each on one H100.", "r²SCAN single point, with a search for lower electronic states, in the DFT code, 5 runs (260 to 432 atoms): 66 to 247 s each on one H100.", "rev-vdW-DF2 stresses of the perfect crystal, for its lattice, in the DFT code (3 atoms): 36 s on 16 vCPUs (Intel Xeon).", "rev-vdW-DF2 single point, with a search for lower electronic states, in the DFT code, 2 runs (81 atoms): 89 to 112 s each on 8 vCPUs (AMD EPYC).", "rev-vdW-DF2 single point, with a search for lower electronic states, in the DFT code, 2 runs (432 atoms): 25 to 34 s each on one H100."]}